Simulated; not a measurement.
{"formula": "Na3NdSc2Te6", "space_group": "C2/m", "property": "point defect", "of": {"defect": "Mg on Na's site", "site": ["Na", "2a", 0, 0, 0]}, "method": {"name": "r²SCAN+rVV10 supercell at one k-point, searched from several starting structures in PBEsol, corrected for its size, and set against HSE06's band edges", "program": "VASP 6.6.1, with our DFT code for the band edges and the permittivity, and pydefect 0.10.1 for the correction"}, "notes": ["Charges from +1 to −1 were calculated, in a supercell of 48 atoms whose images lie 11.7 Å apart. There, at one mean-value k-point, away from Γ, VASP relaxed eleven defect structures with PBEsol, and then, with r²SCAN+rVV10, the best at each charge that the defect held. A relaxation stops, often at its first step in the second functional, once it is predicted to gain under 4 meV more in the first or 8 meV in the second, and that gain is counted. One that runs out of steps may have up to 50 meV left. The size correction (after Kumagai and Oba) uses a static permittivity of 10.4 to 19.8 by axis. Of two sites it is on the one that is lowest at a charge of +1, by 0.01 eV in PBEsol. Its other charges were started only there, and on another site its levels may differ.", "Only the nearest neighbours are listed, so longer bonds may be left out.", "The remaining notes are on the crystal's structure and ground state.", "Nd is calculated as trivalent, with its 4f electrons held in the core, so their moment and levels are left out. Its PAW file is pslibrary's, regenerated with an added f projector that was set by agreement with VASP.", "Without spin–orbit coupling, a narrow gap in r²SCAN+rVV10 of a compound of Sb, Te, Hg or Tl can be too wide as well as too narrow.", "With spin–orbit coupling a gap in r²SCAN+rVV10 is usually too narrow, so it needn't be nearer the real one than the gap without.", "The ground state's values with spin–orbit coupling are our DFT code's without it, plus the changes that VASP finds in r²SCAN, since our DFT code can't add it with our PAW files that hold 4f electrons in the core."], "caution": "Some of these results are doubtful; see the notes after them.", "values": {"host_band_gap_eV": 1.52, "stable_charges": [1, 0], "transition_levels": [{"charges": "+1/0", "above_valence_band_eV": 1.49, "below_conduction_band_eV": 0.03, "kind": "shallow donor"}], "formation_energy_with_fermi_level_at_valence_band_top_eV": {"+1": -0.87, "0": 0.62}, "formation_energy_with_fermi_level_in_mid_gap_eV": -0.11, "growth_for_these_energies": {"favours_the_defect": "most", "chemical_potentials_from_elements_at_0_K_eV": {"Mg": 0.0, "Na": -0.8}, "in_equilibrium_with": ["the phases into which the crystal would decompose, in its place", "solid NaNdTe₂ (structure by analogy)", "solid MgTe from the Materials Project", "solid Na₃Nd₅Te₈ from Alexandria"]}}, "structure": {"cell": {"a": 7.481, "b": 12.965, "c": 7.824, "beta": 108.7}, "sites": [["Na", "2a", 0, 0, 0], ["Na", "4g", 0, 0.3402, 0], ["Nd", "2d", 0, 0.5, 0.5], ["Sc", "4h", 0, 0.1679, 0.5], ["Te", "4i", 0.2237, 0, 0.7283], ["Te", "8j", 0.2468, 0.1761, 0.2702]], "relaxed_in": "r²SCAN+rVV10", "starting_structure": "a calculated one from the Alexandria database"}, "ground_state": {"method": "r²SCAN+rVV10", "program": "our DFT code", "energy_above_hull_meV_per_atom": 12, "magnetic_order_without_4f_moments": "none"}, "notes_on_the_results": {"notes": ["Aligned by the mean electrostatic potential, HSE06's valence-band top lies 0.20 eV below r²SCAN+rVV10's, and its conduction-band bottom 0.22 eV above r²SCAN+rVV10's, whose gap is 1.10 eV with the supercell's settings. These values leave out spin–orbit coupling, which narrows the ground state's gap by 0.28 eV. The 4f electrons of Nd are held in the core, so any band edge, level or trapping that they would bring is left out. Unless it is said below, a deep level stays put while those edges move, so its depth changes by that edge's shift.", "The level (+1/0) is shallow: no deeper state of its electron was found by a search that began in PBEsol, and a hydrogen-like model with a calculated band mass of 0.55 free-electron masses binds it by roughly 0.03 eV.", "At a charge of +1, it has 6 Te at 2.94 to 3.12 Å, where Na had 6 Te at 3.10 to 3.25 Å.", "These energies put the crystal 12 meV per atom above its competing phases of other formulas, which is within the functional's error, so it is taken as level with them, which narrows the chemical potentials' range or fixes them.", "At a charge of −1 the extra electrons spread widely from each of the search's usual starting structures that settled in PBEsol, whose conduction band lies too low. So four distorted starting structures were relaxed again at a k-point where that band lies 0.31 eV higher. None gave a settled structure with those electrons localised in the gap. A DX centre isn't ruled out.", "With the Fermi level less than 0.87 eV above the valence-band top its energy is below zero, so it would form until it had pushed the Fermi level back.", "The remaining notes are on the crystal's structure and ground state.", "The ground state's band edges weren't searched for again with spin–orbit coupling, so its gap with that may be too wide."], "on_the_method": {"known_error": "Twenty donors' levels were 0.15 eV from measured ones on average, but the seven deeper than 0.1 eV were 0.4 off and the worst 1.4; formation energies were 0.5 eV off for Schottky and Frenkel pairs, nearly all in halides, and a like calculation of neutral oxygen vacancies was 0.8 eV off."}}, "run_times": {"this_property": ["Our DFT code, r²SCAN single point, 2 runs (12 atoms): 13 s (3×3×3 k-mesh) and 31 s (108 k-points) on 4 vCPUs (Intel Xeon).", "Our DFT code, r²SCAN single point with band energies (12 atoms, 3×3×3 k-mesh, bands at 69 k-points): 12 s on 16 vCPUs (Intel Xeon).", "Our DFT code, r²SCAN single point with band energies, 3 runs (12 atoms): from 18 s (3×3×3 k-mesh, bands at 15 k-points) to 25 s (3×3×3 k-mesh, bands at 32 k-points) on 4 vCPUs (Intel Xeon), summing to 62 s.", "Our DFT code, HSE06 single point with band energies (12 atoms, 45 k-points, bands at 4 k-points): 3.9 min on 16 vCPUs (Intel Xeon).", "Our DFT code, r²SCAN DFPT Γ-point phonons, permittivity and Born charges with their ground state (12 atoms, 45 k-points, 96-point k-mesh for the field's response in a reduced basis): 13 min on 16 vCPUs (AMD EPYC).", "Our DFT code, r²SCAN DFPT permittivity and Born charges with their ground state (12 atoms, 180 k-points, 640-point k-mesh for the field's response in a reduced basis): 23 min on 16 vCPUs (Intel Xeon).", "pydefect, finite-size charge corrections, 10 runs: 2 to 3 s each on 4 vCPUs, summing to 21 s.", "Its runs, timed or not, include those on the perfect crystal, and any on an element, but not those behind its hull of competing phases."]}}